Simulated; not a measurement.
{"formula": "BiCo2F9", "space_group": "C2", "property": "phonon spectrum", "method": {"name": "harmonic phonons by finite displacements in r²SCAN+U", "program": "Our DFT code for the forces and phonopy 4.13 for the interpolation, with our own scripts for the force constants and sums", "known_error": "In our tests of r²SCAN, 11 of 136 crystals with a measured structure had an imaginary mode, and in 7 crystals whose lowest mode was at 20i to 73i cm⁻¹, VASP's lay within 9 cm⁻¹ of it."}, "notes": ["The force constants are from frozen waves at 12 distinct wavevectors, on a superlattice that is at least 14 Å across.", "The LO–TO splitting is from Born charges and ε∞ found by perturbation theory in our DFT code with PBEsol+U, on the crystal as relaxed in PBEsol+U, with a U of 3.32 eV on Co, so the longitudinal modes and the highest frequency are less sure than the rest.", "The optical frequencies at Γ are without the shift of the longitudinal modes.", "The zone's boundary is listed only where a wave doubles the cell.", "The dispersion's lines are in the reciprocal axes of the conventional cell, and run from Γ up to the wave that doubles the primitive cell. A point with * is interpolated, which is least sure for the lowest branches, and can make a real mode imaginary. At ζ = 0 the longitudinal modes have their shift for that direction.", "A negative frequency is an imaginary one.", "Wavevectors q are in the reciprocal axes of the conventional cell.", "The vibrations are calculated without spin–orbit coupling, which can shift them with such heavy atoms.", "The remaining notes are on the crystal's structure and ground state.", "In our tests on five chlorides and bromides, the gap in r²SCAN with a U was up to 1.5 eV too narrow. We have tested no fluoride, whose gap may be several eV too narrow.", "r²SCAN+U can choose the wrong magnetic order, or give one to a crystal that really has none.", "With a U, an order of the d orbitals can distort a crystal far more than it really does."], "caution": "Some of these results are doubtful; see the notes after them.", "structure": {"cell": {"a": 8.575, "b": 5.222, "c": 7.346, "beta": 90.66}, "sites": [["Bi", "2a", 0, 0, 0], ["Co", "4c", 0.1688, 0.4986, 0.3539], ["F", "2b", 0, 0.6259, 0.5], ["F", "4c", 0.0213, 0.3375, 0.2079], ["F", "4c", 0.1612, 0.7841, 0.1806], ["F", "4c", 0.1749, 0.8499, 0.8032], ["F", "4c", 0.1907, 0.1859, 0.5063]], "relaxed_in": "r²SCAN+U (U = 2.3 eV on Co)", "starting_structure": "a calculated one, made by putting other elements into a structure from the Materials Project or the Crystallography Open Database and relaxing it with the learned potential PET-OMat"}, "values": {"has_imaginary_modes": true, "most_imaginary_frequency_cm-1": -14, "most_imaginary_at": "q = (1, 0, 0)", "highest_frequency_cm-1": 627, "optical_frequencies_at_gamma_cm-1": [76, 78, 103, 104, 117, 130, 138, 173, 177, 184, 185, 190, 203, 211, 227, 250, 263, 275, 277, 284, 302, 308, 318, 336, 374, 376, 396, 419, 449, 486, 493, 591, 594], "highest_longitudinal_frequency_at_gamma_cm-1": 626, "frequencies_at_zone_boundary_cm-1": {"q = (1, 0, 0)": [-14, 44, 58, 84, 86, 100, 106, 125, 136, 145, 162, 167, 184, 186, 190, 200, 211, 231, 247, 248, 260, 273, 284, 300, 312, 336, 351, 368, 399, 408, 443, 460, 510, 551, 578, 590], "q = (1/2, 1/2, 1/2)": [29, 46, 64, 82, 94, 98, 112, 126, 135, 142, 150, 156, 170, 184, 199, 212, 220, 227, 243, 250, 260, 272, 291, 306, 318, 335, 361, 364, 385, 415, 447, 468, 505, 521, 582, 587], "q = (1, 0, 1/2)": [35, 44, 63, 78, 79, 101, 116, 119, 131, 132, 151, 160, 164, 187, 209, 212, 226, 235, 240, 242, 266, 282, 282, 293, 319, 325, 350, 368, 395, 412, 452, 483, 500, 519, 583, 589], "q = (0, 0, 1/2)": [37, 38, 69, 71, 72, 100, 116, 121, 125, 129, 141, 163, 174, 203, 212, 213, 221, 252, 255, 256, 274, 280, 293, 305, 306, 329, 336, 360, 391, 408, 422, 473, 491, 579, 579, 627], "q = (1/2, 1/2, 0)": [39, 55, 61, 71, 88, 94, 125, 127, 135, 140, 153, 164, 167, 177, 196, 202, 227, 234, 238, 255, 262, 274, 281, 306, 331, 337, 350, 364, 392, 404, 440, 480, 498, 542, 573, 593]}, "dispersion_cm-1": {"(ζ, 0, 0)": {"ζ = 0": [0, 0, 0, 76, 78, 103, 104, 127, 130, 138, 173, 177, 185, 186, 190, 211, 218, 228, 250, 263, 275, 278, 284, 303, 308, 333, 336, 376, 381, 413, 419, 458, 486, 590, 591, 602], "ζ = 1/2*": [23, 34, 50, 77, 87, 91, 114, 121, 130, 145, 163, 178, 180, 185, 193, 198, 223, 229, 239, 259, 266, 270, 291, 308, 312, 331, 335, 384, 398, 402, 429, 459, 497, 571, 584, 596], "ζ = 1": [-14, 44, 58, 84, 86, 100, 106, 125, 136, 145, 162, 167, 184, 186, 190, 200, 211, 231, 247, 248, 260, 273, 284, 300, 312, 336, 351, 368, 399, 408, 443, 460, 510, 551, 578, 590]}, "(0, ζ, 0)": {"ζ = 0": [0, 0, 0, 77, 78, 103, 104, 117, 138, 140, 174, 177, 184, 185, 203, 205, 211, 227, 252, 263, 277, 280, 284, 302, 318, 323, 357, 374, 384, 396, 430, 449, 493, 569, 594, 611], "ζ = 1/2*": [33, 54, 61, 73, 83, 97, 123, 129, 135, 141, 151, 155, 174, 183, 193, 199, 221, 229, 243, 253, 267, 274, 295, 299, 333, 335, 347, 370, 391, 406, 455, 455, 504, 541, 581, 587], "ζ = 1": [-14, 44, 58, 84, 86, 100, 106, 125, 136, 145, 162, 167, 184, 186, 190, 200, 211, 231, 247, 248, 260, 273, 284, 300, 312, 336, 351, 368, 399, 408, 443, 460, 510, 551, 578, 590]}, "(0, 0, ζ)": {"ζ = 0": [0, 0, 0, 76, 78, 103, 107, 117, 130, 139, 173, 177, 185, 190, 200, 211, 216, 248, 250, 264, 275, 278, 284, 305, 308, 325, 336, 374, 376, 413, 419, 482, 486, 565, 591, 621], "ζ = 1/4*": [23, 34, 47, 57, 94, 102, 104, 112, 131, 136, 162, 168, 178, 195, 208, 211, 221, 251, 254, 260, 271, 280, 289, 305, 307, 325, 340, 361, 391, 405, 424, 476, 490, 570, 587, 624], "ζ = 1/2": [37, 38, 69, 71, 72, 100, 116, 121, 125, 129, 141, 163, 174, 203, 212, 213, 221, 252, 255, 256, 274, 280, 293, 305, 306, 329, 336, 360, 391, 408, 422, 473, 491, 579, 579, 627]}}, "density_of_states": {"bin_width_cm-1": 40, "percent_of_modes": [3, 8, 9, 11, 10, 9, 11, 7, 7, 6, 4, 4, 3, 2, 6, 0], "percent_imaginary": "<0.1"}, "mean_frequency_cm-1": null, "zero_point_energy_meV_per_atom": null, "vibrational_entropy_J_per_K_mol_atoms": null, "isochoric_heat_capacity_J_per_K_mol_atoms": null}, "ground_state": {"method": "r²SCAN+U", "program": "our DFT code", "energy_above_hull_meV_per_atom": 44, "magnetic_order": "antiferromagnetic"}, "notes_on_the_results": {"notes": ["There are imaginary modes at 1 of the 12 wavevectors that were calculated. The lowest calculated mode is 14i cm⁻¹ at the zone-boundary point q = (1, 0, 0). It has 51% of its kinetic energy on Bi, 37% on F and 12% on Co. F moves furthest. So the crystal would probably distort at 0 K, unless zero-point motion prevents it. Heat can make such a structure stable, which harmonic phonons can't show.", "The sums over the modes don't count as values, since they need every mode to be real. With every imaginary mode taken as a real one of the same size, the sums over the zone give a mean frequency of 260 cm⁻¹, a zero-point energy of 48.4 meV per atom, and at 298 K an entropy of 26.7 and a heat capacity of 21.3 J/(K·mol of atoms). The lowest gap in the spectrum runs from 510 to 519 cm⁻¹.", "The forces are those of its calculated antiferromagnetic order at 0 K.", "Its d or f orbitals are ordered, and how its modes split depends on which of their states the search found.", "The remaining notes are on the crystal's structure and ground state.", "The crystal's relaxation began in space group P321 with 12 atoms in the primitive cell, and didn't keep that symmetry."]}, "run_times": {"this_property": ["Our DFT code, r²SCAN+U single point, 331 runs (spin-polarised): from 23 s (12 atoms, 144 k-points) to 12 min (72 atoms, 24 k-points) on 16 vCPUs, summing to 16 h.", "Our DFT code, PBEsol+U single point, 4 runs (12 atoms, spin-polarised): from 12 s (36 k-points, light settings) to 23 s (63 k-points) on 4 vCPUs (AMD EPYC), summing to 68 s.", "Our DFT code, PBEsol+U search for the lowest filling of the orbitals, 2 runs (12 atoms, 18 k-points, spin-polarised, light settings): 16 to 34 s each on 4 vCPUs (AMD EPYC).", "Our DFT code, PBEsol+U relaxation, 3 runs (12 atoms, spin-polarised): from 34 s (63 k-points, 9 steps) to 41 s (64 k-points, 7 steps) on 16 vCPUs (AMD EPYC), summing to 1.9 min.", "Our DFT code, PBEsol+U single point with band energies, 2 runs (12 atoms, 245 k-points, spin-polarised): 31 s (bands at 98 k-points) and 42 s (bands at 181 k-points) on 16 vCPUs (AMD EPYC).", "Our DFT code, PBEsol+U DFPT permittivity and Born charges with their ground state (12 atoms, 84 k-points, 336-point k-mesh for the field's response in a reduced basis, 672-point k-mesh for the sum of the electric susceptibility, spin-polarised): 5.5 min on 16 vCPUs (AMD EPYC).", "phonopy, phonon spectrum and thermal properties from given force constants (12 atoms): 5 s on 4 vCPUs (AMD EPYC).", "phonopy, phonon density of states from given force constants (12 atoms): 3 s on 4 vCPUs (AMD EPYC).", "phonopy, phonon dispersion from given force constants (12 atoms): 2 s on 4 vCPUs (AMD EPYC).", "Together these used 261 vCPU-hours."]}}